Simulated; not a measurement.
{"formula": "LaSb", "space_group": "Fm-3m", "property": "relaxed structure and ground state", "method": {"name": "r²SCANh", "program": "dft", "in_general": "The crystal is relaxed with density functional theory in a plane-wave PAW code, using r²SCANh, a hybrid of r²SCAN with a tenth of exact exchange, with spin. DFT starts from a learned potential's guess (PET-MAD or PET-OMat) where that lies near the starting structure, and from the starting structure too where the guess goes far. A few collinear magnetic orders are tried wherever a moment survives, and the relaxation keeps the starting symmetry unless such an order lowers it. All this is at 0 K, for perfectly ordered crystals, without zero-point energy, spin–orbit coupling, a Hubbard U or long-range dispersion forces. Here r²SCAN relaxes each crystal first and searches its magnetic orders. r²SCANh then relaxes it again on a coarser k-mesh, and its energy is corrected to the usual mesh by the change that r²SCAN shows between the two. That leaves an error of about 2 meV per atom in an insulator, and up to 20 in a metal. Where both functionals give a crystal no moments and a gap of over 0.15 eV, and r²SCAN shows that the coarser mesh displaces its structure, that is corrected in the same way."}, "notes": ["r²SCANh began from r²SCAN's result, and ran on a coarser k-mesh. Its energy is corrected to the usual mesh by the change that r²SCAN shows between the two, which in a metal leaves it uncertain by 5 to 20 meV per atom."], "caution": "Some of these results are doubtful; see the notes after them.", "values": {"volume_Å3_per_atom": 35.25, "density_g_per_cm3": 6.14, "formation_energy_eV_per_atom": -1.614, "magnetic_order": "none"}, "structure": {"cell": {"a": 6.558}, "sites": [["La", "4a", 0, 0, 0], ["Sb", "4b", 0.5, 0.5, 0.5]], "relaxed_in": "r²SCANh", "starting_structure": "a measured one from the Crystallography Open Database", "before_relaxation": {"space_group": "Fm-3m", "cell": {"a": 6.49}, "sites": [["La", "4a", 0, 0, 0], ["Sb", "4b", 0.5, 0.5, 0.5]]}}, "measured": ["Measured at an unlisted temperature: a = 6.490 Å (Abdusalyamova et al., Journal of the Less-Common Metals 166, 221, 1990; COD 1537613). The relaxed volume is 3.2% larger."], "notes_on_the_results": {"notes": ["Relaxed LaSb: space group Fm-3m, 2 atoms in the primitive cell, 35.25 Å³ per atom, 6.14 g/cm³", "Neighbours: La has 6 Sb at 3.28 Å [octahedron]. Sb has 6 La at 3.28 Å [octahedron].", "Formation energy: −1.614 eV per atom, from double hcp La (space group P6_3/mmc) and rhombohedral Sb (space group R-3m).", "Magnetism: no moments. No lower state with moments came from a search in r²SCAN.", "r²SCAN had relaxed the crystal to 35.34 Å³ per atom.", "Band gap (r²SCANh): not settled. The run ends with no gap, but an unscreened hybrid keeps a slight overlap of bands that its start had, so a gap of a few tenths of an eV isn't ruled out."]}, "run_times": {"this_calculation": ["r²SCAN single point, 6 runs (2 atoms): from 1 s (9×9×9 k-mesh) to 9 s (9×9×9 k-mesh, spin-polarised, light settings) on 4 vCPUs, summing to 20 s.", "r²SCAN relaxation, 2 runs (2 atoms): 6 s (11×11×11 k-mesh, 4 steps) and 12 s (14×14×14 k-mesh, 2 steps) on 4 vCPUs.", "r²SCANh relaxation (2 atoms, 9×9×9 k-mesh, 4 steps): 94 s on 16 vCPUs (AMD EPYC).", "Together these used 28 vCPU-minutes."]}}